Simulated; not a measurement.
{"formula": "Li2NpPuF8", "space_group": "I-4", "property": "Mössbauer parameters", "of": {"nucleus": "237Np"}, "method": {"name": "r²SCAN", "program": "dft", "known_error": "In our tests its isomer shifts missed 6 measured ones by 6 mm/s on average, of a range of 92."}, "notes": ["The parameters are for atoms at rest. They are calculated with harder PAW data than usual. Velocities are for the γ ray of 59.54 keV. They are calculated without the U, on the structure and in the magnetic order that r²SCAN+U gave. The coupling is eQVzz, for the ground level's tabulated quadrupole moment Q of +3886 mb (Stone, IAEA, INDC(NDS)-0833, 2021).", "The isomer shift is against NpAl₂, from the density at the nucleus by a straight line that is fitted to the measured shifts of 6 sites. So few sites, of which only one is in a metal, make the known error itself unsure. The one of Np(VI) was missed by 16 mm/s when it was left out of the fit. We haven't compared this nucleus's calculated couplings with measured ones.", "Spin–orbit coupling is left out, which can move the gradients at and beside Np and Pu. In our tests it moved some heavy elements' by next to nothing, and Bi's in Bi₂Se₃ by over half.", "The gradients are those of the magnetic state, whose order, uneven filling of the orbitals or slight distortion can give a site a gradient or an asymmetry that the structure's symmetry forbids.", "The line was fitted to shifts from −57 to +35 mm/s, so one outside that range may be further off.", "The remaining notes are on the crystal's structure and ground state.", "The ground state's moments on neptunium and plutonium are the spins alone, without the orbital moments that spin–orbit coupling brings. The real moments on neptunium and plutonium, and their order, may be quite different, or they may vanish.", "With spin–orbit coupling a gap in r²SCAN+U is usually too narrow, so it needn't be nearer the real one than the gap without.", "r²SCAN+U can choose the wrong magnetic order, or give one to a crystal that really has none."], "caution": "The crystal's structure or ground state is in some doubt; see the notes after the results.", "structure": {"cell": {"a": 5.283, "c": 11.477}, "sites": [["Li", "2a", 0, 0, 0], ["Li", "2c", 0, 0.5, 0.25], ["Np", "2b", 0, 0, 0.5], ["Pu", "2d", 0, 0.5, 0.75], ["F", "8g", 0.158, 0.2297, 0.3315], ["F", "8g", 0.1555, 0.7304, 0.9173]], "relaxed_in": "r²SCAN+U (U = 1 eV on Np and 1 eV on Pu)", "starting_structure": "a calculated one from the Alexandria database"}, "values": {"sites": {"Np": {"isomer_shift_mm_per_s": 37, "quadrupole_coupling_mm_per_s": null}}}, "ground_state": {"method": "r²SCAN+U", "program": "dft", "energy_above_hull_meV_per_atom": 51, "magnetic_order": "ferrimagnetic"}, "notes_on_the_results": {"notes": ["At Np the calculation gives a quadrupole coupling eQVzz of −38.57 mm/s, from Vzz = −19.7 along c and η = 0.15, with Vzz in 10²¹ V/m².", "No quadrupole coupling is given as a value, since the f shell may be partly filled, and this calculation can't be relied on for which of its orbitals are filled.", "No hyperfine field is given, since at Np it usually comes mostly from the 5f electrons' orbital moment, which needs spin–orbit coupling.", "The remaining notes are on the crystal's structure and ground state.", "An order of the f orbitals strains the crystal by up to 0.4% and shifts atoms by up to 0.03 Å, which is averaged out in the structure that is given.", "The electrons with a U may settle in several states, and this is the lowest that a search found in this cell."]}, "run_times": {"this_property": ["r²SCAN single point (12 atoms, 72 k-points, spin-polarised): 12 min on 4 vCPUs (Intel Xeon).", "r²SCAN single point (12 atoms, 294 k-points, spin-polarised): 1.8 min on 16 vCPUs (Intel Xeon).", "r²SCAN single point with electric field gradients (12 atoms, 294 k-points, spin-polarised, 800 eV cutoff): 9.6 min on 16 vCPUs (Intel Xeon).", "Together these used 3.8 vCPU-hours."]}}